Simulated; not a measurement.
{"material": "amorphous Co₅₂Fe₃₆B₁₂", "nominal_atomic_percent": {"B": 12.0, "Co": 52.0, "Fe": 36.0}, "how_its_cells_were_made": "The learned potential PET-OMat-S 1.0 cooled 4 melts of about 100 atoms (starting temperature 2600 to 2800 K) at 74 to 210 K/ps, with its pressure corrected to DFT's, to 45% of their starting temperature, and then to 300 K in a few ps. VASP, in r²SCAN at one k-point, with collinear spin from a ferromagnetic start, then relaxed each glass's atoms and volume at 0 K. So fast a quench leaves more disorder than a real glass has, and the composition may really crystallise or unmix.", "cell": "Number 1 of 4. One cell's values scatter about the glass's.", "atoms_in_the_cell": {"B": 12, "Co": 52, "Fe": 36}, "structure": {"method": "A learned potential's quench, relaxed in r²SCAN by VASP.", "cubic_cell_side_angstrom": 10.218, "positions_angstrom": {"B": [[6.07, 2.26, 3.28], [5.36, 5.05, 7.69], [2.52, 6.01, 5.0], [10.14, 0.74, 7.54], [1.84, 3.17, 8.25], [9.86, 8.76, 10.01], [7.45, 8.69, 7.26], [0.55, 6.68, 7.89], [6.75, 0.22, 9.99], [3.54, 2.36, 1.01], [9.6, 6.62, 2.76], [8.02, 5.56, 6.29]], "Co": [[8.57, 2.27, 7.26], [5.0, 0.25, 8.67], [8.21, 1.45, 0.57], [2.68, 6.82, 0.83], [3.37, 4.55, 0.61], [7.82, 5.64, 2.05], [1.81, 4.02, 4.62], [4.55, 3.16, 4.53], [4.47, 6.95, 7.29], [9.58, 4.74, 0.54], [3.14, 9.06, 7.6], [9.56, 6.82, 6.32], [6.51, 7.46, 0.96], [3.1, 9.2, 2.03], [9.19, 9.23, 6.46], [4.83, 3.39, 2.13], [7.36, 5.7, 9.8], [4.27, 7.17, 4.88], [3.39, 0.51, 0.16], [8.28, 2.2, 3.28], [5.65, 3.94, 9.57], [3.81, 4.95, 6.04], [7.2, 4.17, 7.48], [6.05, 5.24, 5.59], [9.28, 1.08, 5.39], [2.93, 2.85, 6.59], [0.72, 2.46, 6.48], [10.2, 2.51, 8.87], [1.78, 2.74, 0.13], [4.47, 7.37, 2.12], [7.27, 3.46, 1.43], [6.68, 1.88, 8.72], [3.46, 9.45, 4.78], [2.48, 6.97, 8.56], [5.4, 9.51, 1.07], [6.63, 4.24, 3.59], [8.96, 7.13, 0.86], [9.32, 5.18, 8.15], [5.5, 8.94, 3.59], [4.05, 8.4, 9.75], [3.99, 0.85, 6.66], [0.6, 6.04, 4.36], [4.9, 6.28, 9.56], [8.15, 9.29, 0.72], [1.26, 4.83, 9.27], [9.43, 0.19, 2.63], [6.14, 6.56, 3.49], [5.59, 5.35, 1.41], [10.03, 2.58, 1.45], [1.82, 9.01, 10.13], [1.23, 9.82, 3.83], [8.38, 5.97, 4.32]], "Fe": [[1.71, 7.7, 6.11], [2.76, 1.58, 4.53], [6.91, 0.52, 6.77], [9.77, 8.26, 4.34], [1.71, 0.91, 1.89], [7.91, 8.15, 2.84], [6.37, 8.54, 9.04], [6.86, 6.65, 7.6], [2.38, 3.21, 2.55], [2.0, 0.96, 8.34], [0.6, 6.9, 9.93], [7.65, 9.91, 4.54], [0.46, 2.09, 3.88], [5.58, 1.75, 0.61], [1.37, 5.05, 6.76], [2.25, 7.51, 3.44], [1.41, 0.1, 6.08], [9.35, 4.03, 5.62], [7.15, 7.64, 5.39], [3.87, 2.45, 9.01], [8.49, 10.18, 8.65], [0.18, 0.54, 0.0], [7.09, 2.62, 5.29], [8.78, 7.61, 8.63], [4.23, 1.05, 2.65], [3.44, 4.71, 8.38], [0.49, 8.47, 1.85], [6.86, 0.51, 2.39], [5.37, 8.94, 6.4], [8.17, 3.43, 9.49], [0.65, 8.9, 8.1], [9.53, 4.24, 3.07], [3.79, 5.27, 3.35], [1.21, 5.4, 1.9], [5.41, 0.86, 4.81], [5.31, 2.88, 6.98]]}}, "density": {"method": "The volume that VASP's r²SCAN gave after the learned potential's quench.", "known_error": "Against 31 measured amorphous metals it was 3% high on average, and its root-mean-square error in a change was 9%.", "g_per_cm3": 8.1}}